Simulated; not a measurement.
{"formula": "C5H10Cl4N3O2P3", "space_group": "P-1", "property": "spin–orbit splittings at the band edges", "method": {"name": "r²SCAN with spin–orbit coupling", "program": "dft", "known_error": "In our tests on 11 semiconductors with no atom heavier than tellurium, r²SCAN's split-off energies were typically 5% under the measured ones (in Carrier and Wei, arXiv:cond-mat/0403409), while its gaps are usually too narrow, and its spin splittings have had only one test against measurement (Sakano et al., arXiv:1205.3005)."}, "notes": ["The bands, and so the gap, were made self-consistent with spin–orbit coupling, with no atom moved.", "The crystal has an inversion, which with time reversal keeps every level twofold, so no band's spins are split.", "Coordinates of k are in the reciprocal axes of the conventional cell.", "The remaining notes are on the crystal's structure and ground state.", "In a crystal of molecules, the gap in r²SCAN+rVV10 was typically 35 to 45% narrower than by G₀W₀ in our tests."], "structure": {"cell": {"a": 7.813, "b": 9.642, "c": 10.524, "alpha": 70.58, "beta": 71.04, "gamma": 73.28}, "sites": [["C", "2i", 0.0804, 0.1621, 0.2785], ["C", "2i", 0.2835, 0.1119, 0.2814], ["C", "2i", 0.3, 0.9758, 0.4062], ["C", "2i", 0.3544, 0.2379, 0.2934], ["C", "2i", 0.3941, 0.0646, 0.1484], ["H", "2i", -0.0026, 0.1962, 0.3729], ["H", "2i", 0.027, 0.0728, 0.2707], ["H", "2i", 0.062, 0.2594, 0.1903], ["H", "2i", 0.2377, 0.0077, 0.504], ["H", "2i", 0.2354, 0.8896, 0.4049], ["H", "2i", 0.2756, 0.2702, 0.3895], ["H", "2i", 0.3399, 0.3369, 0.206], ["H", "2i", 0.3395, 0.9791, 0.1353], ["H", "2i", 0.3957, 0.16, 0.0566], ["H", "2i", 0.4995, 0.2029, 0.295], ["P", "2i", 0.0129, 0.2934, 0.7512], ["P", "2i", 0.2751, 0.4242, 0.7625], ["P", "2i", 0.3726, 0.1363, 0.7261], ["O", "2i", 0.4122, 0.9955, 0.8501], ["O", "2i", 0.5079, 0.0922, 0.5916], ["N", "2i", 0.0692, 0.4345, 0.7609], ["N", "2i", 0.1684, 0.1555, 0.716], ["N", "2i", 0.422, 0.2773, 0.7452], ["Cl", "2i", 0.1393, 0.6346, 0.3876], ["Cl", "2i", 0.1726, 0.7821, 0.071], ["Cl", "2i", 0.2655, 0.471, 0.9382], ["Cl", "2i", 0.3676, 0.6034, 0.6195]], "relaxed_in": "r²SCAN+rVV10", "starting_structure": "a measured one from the Crystallography Open Database"}, "values": {"r²SCAN_gap_without_the_coupling_eV": 4.71, "r²SCAN_gap_with_the_coupling_eV": 4.71, "valence_top_at": "zone-boundary point k = (0, 0.5, 0.5)", "conduction_bottom_at": "zone-boundary point k = (0, 0.5, 0)", "valence_spin_splitting_meV": 0, "valence_spin_splitting_coefficient_α_eV_Å": 0, "conduction_spin_splitting_meV": 0, "conduction_spin_splitting_coefficient_α_eV_Å": 0}, "ground_state": {"method": "r²SCAN+rVV10", "program": "dft", "energy_above_hull_meV_per_atom": 175, "magnetic_order": "none"}, "notes_on_the_results": {"notes": ["Without the coupling, neither edge is a threefold level that lies clear of the other bands, so no split-off energy is given."]}, "run_times": {"this_property": ["r²SCAN single point, 2 runs (54 atoms): 20 s (18 k-points) and 30 s (60 k-points) on 16 vCPUs (Intel Xeon).", "r²SCAN single point with band energies, 3 runs (54 atoms, 18 k-points): from 20 s (bands at 15 k-points) to 71 s (bands at 78 k-points) on 16 vCPUs (Intel Xeon), summing to 2.1 min.", "r²SCAN+SOC single point with band energies (54 atoms, 18 k-points, with a search for the band edges over many further k-points): 52 s on 16 vCPUs (Intel Xeon).", "Together these used 61 vCPU-minutes."]}}